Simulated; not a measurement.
{"conductor": "Ru (hcp)", "boundary": "Σ7 (0001) twist boundary", "disorientation_deg": 21.8, "guest": "Mg", "series": ["The resistance that guests add to the Σ7 (0001) twist boundary of Ru (hcp)", "The resistance that Mg adds to conductors' grain boundaries"], "method": "Landauer transmission at zero bias between two semi-infinite perfect crystals, from plane-wave PAW DFT in our DFT code, in r²SCAN, PBEsol and LAK (the meta-GGA of Lebeda, Aschebrock and Kümmel), all on one structure. The junction's potential comes from a slab of 161 atoms, with about 15 Å or more of each crystal, k-points that span 38 Å or more, a Gaussian smearing of 0.1 eV and no search for lower electronic states. Each crystal's potential comes from a bulk run of its own. The plane waves fade out smoothly around 450 eV in r²SCAN, 360 eV in PBEsol and 570 eV in LAK. The conductance per area, G, is averaged over the electrons' energies at 300 K, with the atoms at rest, and is summed over 655 inequivalent k-points in r²SCAN, which the program refined. With G₁ and G₂ the perfect crystals' ballistic conductances, the specific resistance is 1/G − (1/G₁ + 1/G₂)/2, a formula that takes the arriving electrons' directions to be randomised. 1 fΩ m² is 10⁻¹⁵ Ω m². Those sizes and methods are of the cell with 2.26 guests per nm². The clean boundary has the same cutoffs, in its own repeat.", "structure_found_by": "The clean boundary is flat, ordered and at 0 K. 5,149 trials on interatomic potentials, ranked by the learned potential PET-MAD, proposed its forms. r²SCAN relaxed the best in a periodic bicrystal, whose boundaries are about 13 Å apart, and this is the lowest that ended soundly, or the simplest that ties with it. It was then set between two perfect crystals at r²SCAN's lattice, which were held at the offset of that bicrystal's grains, and r²SCAN relaxed the 17 Å between them again, in a slab with about 7 Å or more of each. At 0.75 guests per nm², a learned potential proposed the guest's sites, r²SCAN relaxed 6 of them, and the lowest sound one was taken. Each denser cell starts from that site in a smaller repeat, with no new search, so it needn't be the lowest form at its coverage, and whether it would form wasn't calculated. Every cell was relaxed as a bicrystal with guests at one of its two boundaries, whose grains could part and slide, and then between perfect crystals as the clean one was. The guests are an ordered array, and not a random one. The dilute guest had no moment over 0.1 μB, so no cell has spin.", "tests": "On 15 ordered grain boundaries in 11 conductors, 25 Å of each crystal in the slab changed the resistance by at most 0.5%. Relaxing a region about 10 Å thicker around each of those boundaries changed its resistance by at most 2%. As a second code, SIESTA with TBtrans repeated 200 of our smaller ordered boundaries in PBEsol, on the same structures and by the same formula. Of those, 95 had a guest, and 183 were drawn at random. It gave no result on 2 more. Our DFT code's whole resistance differed from SIESTA's by a median 1.3%, and by at most 20%. In seven null tests, in which the guest was the host's own atom in a shaken supercell, the resistance came within 1.5% of the clean boundary's, and our margin for a real change is twice that. Without the refined run, what the guests add in the main method moved by a median 0.2% of the clean boundary's resistance, and by at most 3%, in 51 cells of 19 cases. A null test at copper's coherent twin was then 3.6% off, so without that run the margin is 7% at a boundary that reflects under a tenth.", "lab_check": "We found no usable measurement of what a known amount of an impurity adds to a boundary's resistance. On elemental metals' clean boundaries this method missed its lab check, as in earlier studies, since real polycrystals resisted up to several times as much.", "the_dilute_site": {"about": "In r²SCAN, PBEsol and RPBE, on r²SCAN's structures, scaled to each method's lattice, at a fixed length and at 0 K. A negative energy favours the boundary over the guest's lowest site in the bulk. In 20 tests, twice the area moved such an energy by about 0.04 eV on average (3 to 6% of the mean size), and by 0.2 eV at most. The lab check above isn't of these energies.", "sort": "in place of Ru", "distance_from_the_boundary's_plane_A": 1.06}, "by_coverage": [{"guests_per_nm2": 0.75, "guests'_spacing_along_their_rows_and_between_those_A": [12.4, 10.8], "doubts": ["Some of these results are doubtful; see the notes after them."], "results": {"r²SCAN": {"specific_resistance_fOhm_m2": 0.681, "conductance_per_fOhm_m2": 0.7849, "perfect_crystal's_ballistic_conductance_per_fOhm_m2": 1.69, "percent_of_channels_reflected": 53.4, "percent_that_must_reflect_for_want_of_a_channel_at_the_same_wavevector_of_this_cell": 2.0, "program's_estimate_of_the_k_sum's_error_in_the_conductance_percent": 0.7}, "PBEsol": {"specific_resistance_fOhm_m2": 0.679, "conductance_per_fOhm_m2": 0.7838, "perfect_crystal's_ballistic_conductance_per_fOhm_m2": 1.68, "percent_of_channels_reflected": 53.2, "percent_that_must_reflect_for_want_of_a_channel_at_the_same_wavevector_of_this_cell": 2.0, "program's_estimate_of_the_k_sum's_error_in_the_conductance_percent": 0.7}, "LAK": {"specific_resistance_fOhm_m2": 0.687, "conductance_per_fOhm_m2": 0.7825, "perfect_crystal's_ballistic_conductance_per_fOhm_m2": 1.69, "percent_of_channels_reflected": 53.8, "percent_that_must_reflect_for_want_of_a_channel_at_the_same_wavevector_of_this_cell": 2.0, "program's_estimate_of_the_k_sum's_error_in_the_conductance_percent": 0.7}}, "clean_boundary's_specific_resistance_fOhm_m2": {"r²SCAN": 0.627, "PBEsol": 0.625, "LAK": 0.633}, "added_resistance_fOhm_m2": {"r²SCAN": 0.054, "PBEsol": 0.054, "LAK": 0.054}, "added_as_percent_of_the_clean": {"r²SCAN": 9, "PBEsol": 9, "LAK": 9}, "agreement": "All 3 methods with a value have it raise the resistance, by 9%.", "in_r²SCAN": {"guest's_neighbours_within_1.25_times_its_shortest_bonds_A": {"Ru": [2.6, 2.71, 2.72, 2.72, 2.73, 2.74, 2.74, 2.75, 2.79, 2.81, 2.82, 3.02]}, "widening_over_the_clean_boundary_A": 0.01, "grains'_slide_from_the_start_A": 0.03, "largest_change_in_a_distance_under_3.5_A_from_the_start_A": 0.03, "guest's_Bader_charge_e": 1.59}, "notes_on_the_results": {"doubts": ["In r²SCAN and PBEsol and LAK this cell or the clean one lacks the second, refined self-consistent run, so their difference is less sure."]}}, {"guests_per_nm2": 2.26, "guests'_spacing_along_their_rows_and_between_those_A": [7.2, 6.2], "doubts": ["Some of these results are doubtful; see the notes after them."], "results": {"r²SCAN": {"specific_resistance_fOhm_m2": 0.83, "conductance_per_fOhm_m2": 0.7028, "perfect_crystal's_ballistic_conductance_per_fOhm_m2": 1.69, "percent_of_channels_reflected": 58.3, "percent_that_must_reflect_for_want_of_a_channel_at_the_same_wavevector_of_this_cell": 4.0, "program's_estimate_of_the_k_sum's_error_in_the_conductance_percent": 0.7}, "PBEsol": {"specific_resistance_fOhm_m2": 0.829, "conductance_per_fOhm_m2": 0.7016, "perfect_crystal's_ballistic_conductance_per_fOhm_m2": 1.68, "percent_of_channels_reflected": 58.2, "percent_that_must_reflect_for_want_of_a_channel_at_the_same_wavevector_of_this_cell": 4.0, "program's_estimate_of_the_k_sum's_error_in_the_conductance_percent": 0.7}, "LAK": {"specific_resistance_fOhm_m2": 0.84, "conductance_per_fOhm_m2": 0.699, "perfect_crystal's_ballistic_conductance_per_fOhm_m2": 1.69, "percent_of_channels_reflected": 58.7, "percent_that_must_reflect_for_want_of_a_channel_at_the_same_wavevector_of_this_cell": 4.0, "program's_estimate_of_the_k_sum's_error_in_the_conductance_percent": 0.6}}, "clean_boundary's_specific_resistance_fOhm_m2": {"r²SCAN": 0.627, "PBEsol": 0.625, "LAK": 0.633}, "added_resistance_fOhm_m2": {"r²SCAN": 0.203, "PBEsol": 0.204, "LAK": 0.207}, "added_as_percent_of_the_clean": {"r²SCAN": 32, "PBEsol": 33, "LAK": 33}, "agreement": "All 3 methods with a value have it raise the resistance, by 32% to 33%.", "in_r²SCAN": {"guest's_neighbours_within_1.25_times_its_shortest_bonds_A": {"Ru": [2.6, 2.71, 2.72, 2.72, 2.74, 2.74, 2.76, 2.76, 2.79, 2.81, 2.82, 3.0]}, "widening_over_the_clean_boundary_A": 0.04, "grains'_slide_from_the_start_A": 0.07, "largest_change_in_a_distance_under_3.5_A_from_the_start_A": 0.1, "guest's_Bader_charge_e": 1.59}, "notes_on_the_results": {"doubts": ["In r²SCAN and PBEsol and LAK this cell or the clean one lacks the second, refined self-consistent run, so their difference is less sure."]}}], "the_boundary": {"about": "In r²SCAN, for the clean boundary in the periodic bicrystal. A bond joins atoms within 3.24 Å. An atom is disturbed if its neighbours lie, as a root mean square, over a tenth of the shortest bond from their places in either grain.", "lattice_constants_A": [2.704, 2.704, 4.262], "energy_J_m2": 1.159, "excess_volume_A3_per_A2": 0.14, "repeat's_area_A2": 44.3, "the_boundary's_plane_is": "no mirror or glide plane", "disturbed_atoms_per_nm2": 31.6, "net_bonds_missing_per_nm2": 6.8, "shortest_distances_A": {"bicrystal": {"Ru–Ru": 2.48}, "bulk": {"Ru–Ru": 2.64}}}, "structure_at_2.26_guests_per_nm2": {"guest's_place_among_the_atoms_between_counted_from_0": 27, "repeat_in_the_plane_A": [[6.1959, -3.5772, 0.0], [6.1959, 3.5772, 0.0]], "lower_crystal": {"fills_the_heights_below_A": 4.33, "vectors_A": [[2.6554, -0.511, 0.0], [-0.8851, 2.5551, 0.0], [0.0, 0.0, 4.2623]], "atoms_A": [["Ru", -2.39, 2.084, 5.395], ["Ru", -1.21, 1.062, 7.526]]}, "atoms_between_A": [["Ru", 3.804, -1.49, 5.409], ["Ru", 2.917, 1.062, 5.409], ["Ru", 8.227, 0.04, 5.391], ["Ru", 7.346, 2.592, 5.412], ["Ru", 6.461, -2.002, 5.402], ["Ru", 5.575, 0.548, 5.393], ["Ru", 10.885, -0.473, 5.403], ["Ru", 4.981, -2.51, 7.529], ["Ru", 5.865, 2.087, 7.54], ["Ru", 1.445, 0.536, 7.545], ["Ru", 9.409, -0.988, 7.538], ["Ru", 8.533, 1.579, 7.547], ["Ru", 6.75, -0.471, 7.555], ["Ru", 4.09, 0.044, 7.552], ["Ru", 8.229, 0.039, 9.606], ["Ru", 6.476, -2.011, 9.63], ["Ru", 5.565, 0.546, 9.634], ["Ru", 10.873, -0.455, 9.65], ["Ru", 3.816, -1.48, 9.674], ["Ru", 7.336, 2.56, 9.679], ["Ru", 2.91, 1.07, 9.693], ["Ru", 4.991, -2.51, 11.742], ["Ru", 5.784, 2.116, 11.754], ["Ru", 9.474, -0.974, 11.773], ["Ru", 1.514, 0.445, 11.784], ["Ru", 8.565, 1.612, 11.787], ["Ru", 4.045, 0.048, 11.844], ["Mg", 6.812, -0.472, 11.874], ["Ru", 2.979, -0.921, 14.1], ["Ru", 3.884, 1.621, 14.097], ["Ru", 6.602, 2.107, 14.095], ["Ru", 8.33, 0.113, 14.106], ["Ru", 7.383, -2.386, 14.114], ["Ru", 10.914, 0.569, 14.143], ["Ru", 5.58, -0.435, 14.159], ["Ru", 1.514, -0.404, 16.199], ["Ru", 6.825, 0.593, 16.199], ["Ru", 8.604, -1.45, 16.206], ["Ru", 5.064, 2.625, 16.208], ["Ru", 5.925, -1.965, 16.213], ["Ru", 9.469, 1.111, 16.221], ["Ru", 4.171, 0.088, 16.255], ["Ru", 8.294, 0.082, 18.328], ["Ru", 3.869, 1.62, 18.333], ["Ru", 2.982, -0.935, 18.335], ["Ru", 6.535, 2.129, 18.33], ["Ru", 5.641, -0.424, 18.34], ["Ru", 7.409, -2.464, 18.34], ["Ru", 10.952, 0.59, 18.342], ["Ru", 5.935, -1.959, 20.469], ["Ru", 4.164, 0.086, 20.482], ["Ru", 8.592, -1.447, 20.478], ["Ru", 6.822, 0.597, 20.474], ["Ru", 5.051, 2.64, 20.474], ["Ru", 9.474, 1.106, 20.477], ["Ru", 1.51, -0.427, 20.473]], "upper_crystal": {"fills_the_heights_above_A": 21.54, "vectors_A": [[2.6554, 0.511, 0.0], [-1.7702, 2.0441, 0.0], [0.0, 0.0, 4.2623]], "atoms_A": [["Ru", -0.262, 1.618, 20.475], ["Ru", 1.213, 1.107, 22.606]]}}, "run_times": ["r²SCAN relaxation between two leads, in our DFT code (105 atoms): 12 s on one H200.", "r²SCAN relaxation of a bicrystal and its third vector, in our DFT code, 4 runs (84 to 252 atoms): 40 to 435 s each on 32 vCPUs (AMD EPYC, AMD EPYC 9755, Intel Xeon).", "r²SCAN relaxation between two leads, in our DFT code, 2 runs (105 to 315 atoms): 154 to 1,094 s each on 32 vCPUs (AMD EPYC).", "r²SCAN transmission in our DFT code, 3 runs (161 to 483 atoms): 102 to 1,019 s each on one H100.", "PBEsol transmission in our DFT code, 2 runs (161 to 483 atoms): 274 to 947 s each on one H100.", "LAK transmission in our DFT code, 3 runs (161 to 483 atoms): 118 to 2,774 s each on one H100.", "PBEsol transmission in our DFT code (161 atoms): 869 s on 32 vCPUs (AMD EPYC)."]}